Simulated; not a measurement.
{"material": "amorphous Nb₇₁Ga₁₉Ta₁₀ oxide", "family": "optical oxide films and glasses", "design": {"base": "Nb", "second": "Ta", "second_percent": 10, "third": "Ga", "third_percent": 19, "fourth": null, "fourth_percent": 0}, "nominal_atomic_percent": {"Ga": 5.74, "Nb": 21.45, "O": 69.79, "Ta": 3.02}, "method": "One cell of this glass, which learned potentials quenched from the melt and DFT then relaxed. One cell's values scatter about the glass's. Springs kept the hot anions from pairing. So fast a quench leaves more disorder than a real glass has, and the composition may really crystallise or unmix. VASP then calculated the cells in r²SCAN+rVV10 at one k-point, without spin. A cell counts as relaxed if no force is over 0.15 eV/Å. A learned potential proposes how the ions follow a strain or a field, and directions in which it slides are pinned. That can leave one cell's modulus a fifth too high. The moduli are Voigt's averages, an upper bound. Neighbours are counted within 1.32 times the cation's usual distance to its three nearest anions, and their means are over the cations. The mean bond length averages each kind of bond's median. The formation energy is from the elements' crystals and molecules, whose runs had their own cutoff and k-meshes, with no correction. The electrons' responses are plain r²SCAN's. The spectrum is of independent electrons on a finer mesh, with the empty bands raised by HSE06's shift. Tauc's line is fitted where α is 30,000 to 200,000 per cm, and no gap is given where it ends well below the cells' lowest transitions. The index is at 633 nm, from ε∞ in a finite field, with that spectrum's dispersion.", "check_against_measurements": {"summary": "Against measurements on dense films and bulk glasses of oxides and oxynitrides, this method's mean error, and its root-mean-square error in a change, were: density 1% low and 5% (45 cases); Young's modulus 18% low and 21% (29 cases); index 1% high and 3% (34 cases); dielectric constant κ 3% low and 37% (76 cases); Tauc gap 13% low and 23% (31 cases, and 1 with no value). Over amorphous materials of all sorts, they were 1% high and 2% for 50 bond lengths, and 1% high and 13% for 53 coordination numbers. No formation energy or thermal conductivity was compared.", "properties": {"density": {"bar": "met", "least_change_taken_as_resolved": "12%"}, "Young's modulus": {"bar": "missed, with an error in a change of 21% (23% among films), against a bar of 11% and 64% for predicting no change", "least_change_taken_as_resolved": "26%"}, "refractive index": {"bar": "missed, with an error in a change of 4.1% among films, against a bar of 3.5% and 19% for predicting no change", "least_change_taken_as_resolved": "7%"}, "dielectric constant κ": {"bar": "missed, with an error in a change of 37% (45% among films), against a bar of 15% and 90% for predicting no change", "least_change_taken_as_resolved": "57%"}, "Tauc gap": {"bar": "missed, with an error in a change of 23%, against a bar of 9% and 39% for predicting no change", "least_change_taken_as_resolved": "26%"}, "mean bond length": {"bar": "missed, with an error in a change of 2.7% among films, against a bar of 2% and 22% for predicting no change", "least_change_taken_as_resolved": "4%"}, "mean coordination number": {"bar": "missed, with an error in a change of 13% (15% among films), against a bar of 10% and 69% for predicting no change", "least_change_taken_as_resolved": "17%"}}}, "atoms_in_the_cell": {"Ga": 6, "Nb": 21, "O": 69, "Ta": 3}, "density_g_per_cm3": 4.849, "youngs_modulus_gpa": 86.767, "mean_coordination": 5.467, "mean_bond_length_angstrom": 1.953, "formation_energy_ev_per_atom": -2.726, "bulk_modulus_gpa": 66.73, "shear_modulus_gpa": 33.807, "failures": [], "structure_from_the_learned_potential": {"cubic_cell_side_angstrom": 11.174, "positions_angstrom": {"Ga": [[0.109, 7.816, 4.878], [10.596, 4.284, 1.816], [9.915, 7.117, 10.002], [1.376, 10.357, 2.758], [4.014, 7.808, 8.964], [8.661, 0.067, 6.726]], "Nb": [[9.416, 0.784, 2.165], [3.686, 8.167, 1.334], [1.328, 7.781, 7.931], [3.398, 0.779, 7.671], [6.809, 8.117, 10.036], [2.5, 5.533, 3.624], [8.66, 5.654, 4.428], [7.296, 4.261, 2.161], [2.414, 4.816, 0.022], [0.572, 10.898, 5.87], [4.55, 2.834, 1.437], [5.678, 6.885, 4.317], [3.378, 4.445, 8.179], [6.478, 9.443, 2.063], [5.759, 0.619, 9.888], [6.971, 1.931, 4.378], [7.657, 4.453, 9.761], [0.51, 4.701, 6.199], [10.985, 3.715, 9.466], [6.477, 2.963, 7.343], [0.653, 7.424, 1.676]], "O": [[5.078, 4.381, 7.533], [2.668, 8.953, 8.471], [1.568, 4.566, 9.361], [2.989, 4.801, 1.96], [0.733, 1.411, 5.089], [3.349, 1.56, 5.763], [7.276, 10.023, 6.683], [1.914, 9.195, 1.403], [2.154, 6.757, 0.399], [6.24, 10.057, 10.345], [6.314, 3.222, 9.581], [4.405, 10.535, 6.671], [11.079, 3.51, 7.566], [2.952, 6.512, 8.096], [0.53, 8.708, 6.466], [10.086, 2.519, 2.016], [1.636, 0.142, 7.444], [9.479, 0.31, 0.233], [9.954, 10.61, 5.583], [5.337, 1.416, 0.362], [2.37, 4.399, 6.576], [4.435, 7.875, 10.801], [9.842, 0.085, 8.147], [5.949, 0.268, 4.482], [3.117, 2.553, 8.357], [2.551, 7.284, 2.861], [8.119, 4.049, 0.507], [0.288, 6.134, 7.308], [7.83, 3.753, 4.042], [8.543, 8.232, 9.485], [7.055, 6.187, 5.422], [9.112, 2.944, 9.637], [10.361, 7.365, 0.592], [3.999, 2.63, 3.201], [0.578, 5.684, 2.464], [6.999, 5.995, 3.011], [9.686, 5.341, 9.624], [3.86, 5.055, 10.078], [7.798, 1.677, 6.347], [8.607, 1.106, 3.889], [5.867, 2.998, 5.557], [4.243, 5.651, 4.403], [10.802, 10.929, 2.577], [7.606, 0.874, 9.375], [5.011, 7.441, 2.428], [9.552, 7.207, 4.82], [5.51, 1.411, 7.97], [1.569, 10.021, 4.578], [4.63, 9.838, 1.657], [7.12, 8.223, 0.854], [1.6, 3.813, 4.209], [3.053, 2.952, 0.337], [3.967, 0.106, 9.357], [0.391, 4.262, 0.247], [5.744, 8.062, 8.497], [9.181, 5.216, 2.528], [6.616, 8.863, 3.886], [0.113, 1.919, 9.825], [7.797, 4.245, 7.802], [0.234, 7.942, 9.348], [2.234, 0.797, 2.847], [5.547, 4.408, 1.296], [6.547, 2.415, 2.491], [6.913, 6.146, 10.12], [10.062, 4.603, 5.173], [0.081, 8.412, 3.144], [4.975, 8.129, 5.551], [1.237, 6.326, 4.957], [7.648, 10.828, 1.962]], "Ta": [[5.787, 9.909, 5.632], [9.474, 1.046, 9.711], [2.424, 2.026, 4.24]]}}, "structure_relaxed_by_dft": {"cubic_cell_side_angstrom": 11.121, "positions_angstrom": {"Ga": [[0.192, 7.992, 4.856], [10.557, 4.262, 1.817], [9.833, 7.035, 9.955], [1.205, 10.123, 2.867], [3.981, 7.803, 8.927], [8.427, 0.146, 6.965]], "Nb": [[9.299, 0.798, 2.118], [3.636, 8.151, 1.322], [1.269, 7.796, 8.01], [3.371, 0.775, 7.63], [6.788, 8.125, 9.943], [2.446, 5.488, 3.635], [8.659, 5.725, 4.397], [7.269, 4.301, 2.161], [2.469, 4.752, 0.036], [0.249, 10.857, 6.096], [4.621, 2.725, 1.419], [5.629, 6.85, 4.324], [3.389, 4.474, 8.11], [6.425, 9.353, 2.083], [5.876, 0.71, 9.696], [6.921, 1.949, 4.351], [7.672, 4.401, 9.716], [0.496, 4.747, 6.205], [10.998, 3.682, 9.436], [6.456, 3.007, 7.251], [0.638, 7.324, 1.583]], "O": [[5.113, 4.453, 7.489], [2.622, 8.973, 8.501], [1.604, 4.55, 9.306], [2.956, 4.769, 1.968], [0.692, 1.284, 5.149], [3.312, 1.62, 5.784], [7.124, 9.963, 6.749], [1.898, 9.134, 1.377], [2.189, 6.71, 0.378], [6.393, 10.077, 10.14], [6.401, 3.009, 9.498], [4.277, 10.469, 6.606], [11.048, 3.488, 7.533], [2.919, 6.526, 8.052], [0.278, 8.715, 6.693], [10.028, 2.513, 1.949], [1.63, 0.209, 7.483], [9.34, 0.31, 0.136], [9.621, 10.664, 5.611], [5.464, 1.389, 0.296], [2.366, 4.431, 6.495], [4.457, 7.877, 10.747], [10.137, 0.107, 7.94], [5.914, 0.276, 4.473], [3.179, 2.6, 8.313], [2.529, 7.244, 2.844], [8.098, 4.027, 0.502], [0.274, 6.13, 7.369], [7.787, 3.789, 4.005], [8.53, 8.176, 9.365], [7.042, 6.191, 5.415], [9.135, 2.834, 9.618], [10.214, 7.146, 0.627], [3.92, 2.474, 3.126], [0.577, 5.641, 2.484], [6.971, 6.039, 2.985], [9.64, 5.244, 9.568], [3.895, 5.036, 10.015], [7.764, 1.773, 6.256], [8.577, 1.174, 3.834], [5.793, 3.041, 5.466], [4.22, 5.586, 4.361], [10.683, 10.888, 2.494], [7.802, 0.702, 8.832], [4.984, 7.469, 2.444], [9.575, 7.261, 4.746], [5.527, 1.404, 7.795], [1.143, 9.738, 4.727], [4.635, 9.825, 1.633], [7.057, 8.182, 0.803], [1.551, 3.747, 4.171], [3.122, 2.908, 0.306], [4.101, 0.161, 9.332], [0.441, 4.233, 0.248], [5.709, 8.008, 8.423], [9.144, 5.233, 2.503], [6.592, 8.807, 3.929], [0.249, 1.87, 9.762], [7.822, 4.223, 7.763], [0.289, 7.869, 9.528], [2.216, 0.527, 3.045], [5.5, 4.38, 1.308], [6.537, 2.414, 2.449], [6.929, 6.075, 10.012], [10.015, 4.632, 5.157], [0.044, 8.375, 2.988], [4.857, 8.083, 5.518], [1.217, 6.387, 4.965], [7.579, 10.755, 1.963]], "Ta": [[5.717, 9.853, 5.605], [9.611, 0.992, 9.581], [2.357, 1.935, 4.253]]}}, "run_times": ["melt and quench on the learned potential PET-MAD-S 1.6 (with VASP's single points, to correct its pressure), 6 runs (99 to 100 atoms): 6,930 to 12,400 s each on 4 vCPUs (AMD EPYC).", "r²SCAN+rVV10 relaxation in VASP, 6 runs (99 to 100 atoms): 1,190 to 2,464 s each on 16 vCPUs (AMD EPYC).", "r²SCAN response to a field in VASP, 4 runs (99 to 100 atoms): 3,557 to 4,865 s each on 16 vCPUs (AMD EPYC).", "r²SCAN response to a field in VASP (again, by damped steps, as the Born charges had missed their sum rule), 3 runs (99 atoms): 5,579 to 6,567 s each on 16 vCPUs (AMD EPYC).", "r²SCAN+rVV10 force constants in VASP, 4 runs (99 to 100 atoms): 1,084 to 1,725 s each on 16 vCPUs (AMD EPYC, Intel Xeon).", "r²SCAN+rVV10 elastic constants in VASP, 5 runs (99 to 100 atoms): 2,176 to 3,135 s each on 16 vCPUs (AMD EPYC, Intel Xeon).", "HSE06 levels in VASP, 4 runs (99 to 100 atoms): 269 to 377 s each on 16 vCPUs (AMD EPYC, Intel Xeon).", "r²SCAN optical spectrum in VASP, 4 runs (99 to 100 atoms): 581 to 1,330 s each on 16 vCPUs (AMD EPYC, Intel Xeon).", "r²SCAN+rVV10 elastic constants in VASP, with no result: 2,170 s on 16 vCPUs (AMD EPYC)."]}